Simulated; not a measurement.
{"material": "amorphous SiO₂/largely crystalline HfO₂ with an oxide layer of 75% La and 25% P", "family": "dipole layers between amorphous silica and largely crystalline hafnia", "design": {"dopant": "La", "codopant": "P", "share": 25}, "added_cations_1e14_per_cm2": {"La": 5.44, "P": 1.81}, "method": "Learned potentials made this structure. NEP89 quenched the two films, and PET-MAD relaxed them, and then, with every mass set to 25 u, melted the middle of the stack at 5000 K, held it at 3200 K for 4.5 ps, cooled it to 1400 K in 9 ps and then to 100 K, and relaxed it. r²SCAN at 500 eV (PAW, Γ point, dipole correction) then relaxed it for up to 12 steps, towards 0.12 eV/Å. Atoms tagged 0 stayed where the potentials put them, and those tagged 2 moved as one body. The undoped stacks' and crystalline oxides' values were calculated beforehand in the DFT code, with the same PAW files. A threshold shift is the vacuum step of a blank, which is the same stack with a layer of HfO₂, less this stack's. In trials with P alone, no chain of bonds joined the silica to the hafnia in 3 of 16 cells. The shift of such a cell is that of two separate faces with the oxide between them, and not of a bonded gate stack.", "check_against_measurements": "This method missed its check: for six elements, differences between mean shifts were 0.32 V off, where 0.25 was allowed and predicting no change gives 0.44. That supports a large change's direction, and not its size. The other quantities are unchecked. No measured shift was compared for P.", "limits": "There is no silicon channel, gate metal or fixed charge, and the layer was put at the interface by hand. The potentials have no explicit long-range electrostatics. PET-MAD's energies favour large dipoles more than r²SCAN's do, so it probably exaggerates differences between layers. The slab's free faces can set its gap. The melt's height is fixed by an assumed volume for each oxide, which the added thickness mostly repeats.", "note": "This is one small glass. Its step scatters from glass to glass by 0.6 to 1.2 V, depending on the layer, so only the mean of many is a prediction. A state's shares are as the DFT code divides it among the atoms, and another division would give other shares.", "zero_of_the_shifts": "The blank only adds HfO₂ to HfO₂, which should shift nothing, yet its vacuum step lies 0.26 ± 0.05 V from that of the stack with no layer, for an unknown cause. So the zero of these shifts is unsure by about that much, and those from the blank were mostly more negative than the measured ones.", "threshold_shift_of_all_cells_V": {"mean": -0.515, "standard_error": 0.074, "cells": 128, "mean_from_the_stack_with_no_layer": -0.25}, "r2SCAN": {"vacuum_step_hafnia_less_silica_eV": -0.989, "slab_gap_eV": 3.879, "highest_filled_state_shares": {"O": 0.96, "Si": 0.0, "Hf": 0.04, "La": 0.0, "P": 0.0}, "lowest_empty_state_shares": {"O": 0.05, "Si": 0.0, "Hf": 0.01, "La": 0.94, "P": 0.0}, "threshold_shift_V": -0.306, "largest_force_left_eV_per_angstrom": 0.109, "dopants": {"La": {"effective_coordination_number": 5.47, "oxygen_bond_angstrom": 2.45, "share_of_its_oxygens_on_Si": 0.4, "share_of_its_oxygens_on_Hf": 0.6}, "P": {"effective_coordination_number": 3.95, "oxygen_bond_angstrom": 1.547, "share_of_its_oxygens_on_Si": 0.25, "share_of_its_oxygens_on_Hf": 0.5}}, "Si_O_Si_bridges": 39, "oxygens_on_one_Si": 18, "O_O_bonds": 0}, "structure_from_the_learned_potentials": {"cell_angstrom": [10.5, 10.5, 30.0], "elements": "O O Si O O O O Si O O O Si O O O Si O Si Si O O O O O O O Si O Si Si O O O Si O O Si O Si O Si O O O O Si O O Si O Si O O O O Si O O Si O O Si Si O O Si Si O Si Si O O O O Hf O O O O O O O O O Hf Hf O Hf Hf O O Hf O Hf O O O Hf O Hf Hf O O O O O O Hf Hf O O O Hf Hf O O Hf O Hf O O Hf O O O Hf O O O O Hf Hf O Hf O O O Hf O O O O Hf Hf La La O O La O O O O O P O O La P O O O O La O La", "tags": "1000100110000110010010110010011010101111100110011111001110000100111100112212111222122212111221121121212122212211121212112222122111122211211121211111111111111111111111", "positions_angstrom": [[6.433, 8.956, 10.033], [10.329, 9.98, 5.581], [3.38, 1.358, 6.284], [6.757, 5.049, 8.478], [0.709, 9.26, 10.044], [6.169, 8.656, 5.78], [4.841, 9.188, 7.963], [3.553, 0.401, 11.589], [4.777, 6.14, 15.981], [3.032, 5.545, 5.355], [8.821, 7.913, 5.657], [7.364, 7.682, 6.324], [7.902, 3.769, 6.509], [8.524, 7.31, 10.429], [3.654, 1.829, 10.675], [0.332, 0.782, 6.399], [10.494, 8.426, 7.689], [4.409, 2.012, 9.196], [10.331, 9.633, 8.778], [9.469, 2.91, 8.505], [8.563, 9.55, 14.985], [4.723, 3.605, 9.105], [7.782, 5.434, 12.223], [5.637, 0.931, 9.221], [10.488, 4.592, 6.801], [1.016, 7.548, 5.39], [10.359, 3.379, 9.773], [3.54, 8.05, 6.018], [9.413, 3.357, 6.944], [5.058, 7.08, 14.688], [2.9, 5.446, 11.978], [0.295, 0.471, 8.002], [9.393, 4.048, 10.881], [10.304, 8.426, 6.059], [3.663, 1.325, 15.082], [1.853, 0.997, 5.963], [2.21, 8.077, 14.948], [5.161, 6.224, 13.322], [2.357, 2.362, 15.45], [5.973, 2.897, 17.708], [7.978, 3.92, 11.63], [9.912, 2.078, 6.077], [6.963, 6.157, 6.02], [6.8, 3.589, 10.592], [0.843, 4.647, 9.284], [3.625, 4.202, 6.122], [1.872, 6.428, 7.521], [1.179, 8.583, 13.815], [7.818, 8.392, 9.408], [3.989, 9.876, 10.415], [5.866, 4.563, 9.735], [3.79, 8.105, 14.602], [3.558, 1.579, 7.891], [3.666, 2.724, 5.432], [3.828, 7.765, 11.659], [5.249, 9.838, 9.388], [2.158, 0.186, 12.305], [4.324, 0.111, 5.817], [2.386, 6.914, 6.037], [5.187, 4.408, 6.489], [7.48, 7.823, 7.923], [8.681, 6.772, 11.981], [4.714, 9.126, 6.361], [2.556, 3.998, 7.345], [6.409, 8.013, 14.966], [8.002, 8.109, 14.497], [4.304, 6.275, 11.904], [0.775, 2.339, 10.52], [6.7, 4.818, 6.866], [1.29, 4.928, 7.757], [8.054, 7.974, 12.888], [8.763, 9.689, 9.21], [6.368, 5.736, 24.58], [1.118, 8.49, 22.82], [1.253, 0.211, 20.348], [1.11, 5.763, 22.628], [2.889, 3.732, 16.067], [4.387, 7.206, 20.125], [0.903, 9.197, 18.95], [4.622, 8.492, 22.808], [4.621, 0.517, 22.623], [6.369, 0.486, 24.576], [2.38, 7.097, 18.193], [2.866, 5.738, 24.574], [9.871, 9.61, 23.117], [8.116, 1.773, 24.212], [2.802, 4.723, 20.96], [8.117, 7.022, 24.21], [9.283, 8.528, 19.482], [2.834, 9.562, 21.049], [1.516, 2.419, 14.053], [4.618, 1.775, 24.206], [4.617, 3.241, 22.817], [4.657, 5.308, 20.253], [7.153, 4.434, 15.836], [9.868, 8.175, 24.645], [7.723, 7.498, 20.383], [8.204, 5.482, 20.419], [6.366, 8.178, 24.632], [6.032, 8.188, 19.297], [4.618, 7.027, 24.201], [7.774, 8.951, 18.206], [6.366, 2.927, 24.641], [2.637, 1.878, 20.835], [1.114, 3.238, 22.817], [9.865, 5.733, 24.58], [8.124, 8.487, 22.819], [10.324, 5.764, 14.747], [9.863, 4.357, 23.11], [9.865, 2.925, 24.637], [9.921, 4.353, 20.987], [6.412, 4.699, 21.023], [5.788, 4.922, 17.194], [2.865, 4.358, 23.11], [10.009, 6.713, 19.703], [2.871, 8.177, 24.631], [2.22, 5.27, 17.213], [9.871, 0.485, 24.589], [2.836, 9.059, 17.88], [1.334, 4.215, 18.715], [2.866, 2.926, 24.637], [2.871, 9.61, 23.106], [8.124, 0.511, 22.632], [4.619, 5.762, 22.624], [4.046, 4.815, 18.376], [1.116, 1.774, 24.209], [2.872, 0.486, 24.574], [7.761, 1.292, 18.39], [5.902, 2.038, 20.003], [5.79, 9.709, 20.576], [7.885, 3.053, 14.658], [6.368, 4.359, 23.111], [8.114, 3.234, 22.817], [1.115, 7.024, 24.209], [9.995, 9.66, 20.969], [0.285, 4.892, 16.539], [8.115, 5.762, 22.628], [1.227, 3.367, 20.475], [10.187, 6.485, 12.57], [3.113, 0.271, 18.906], [1.114, 0.515, 22.628], [0.275, 1.815, 19.578], [6.375, 9.61, 23.106], [4.37, 0.675, 20.489], [2.176, 3.306, 12.002], [1.719, 7.092, 20.546], [6.464, 6.011, 18.727], [5.232, 5.712, 10.661], [0.417, 0.276, 14.41], [6.094, 1.61, 14.663], [1.758, 6.563, 15.375], [8.865, 6.943, 15.215], [7.858, 2.75, 12.707], [8.788, 1.654, 15.746], [6.889, 2.458, 18.876], [4.347, 2.996, 13.333], [4.884, 8.953, 17.785], [1.619, 7.931, 11.513], [4.731, 1.685, 13.946], [1.266, 1.545, 16.36], [9.566, 4.054, 14.31], [7.902, 3.62, 19.166], [2.0, 9.245, 16.087], [7.015, 10.451, 16.515], [4.7, 0.568, 12.831], [10.029, 2.814, 17.514]]}, "structure_after_r2SCAN": {"cell_angstrom": [10.5, 10.5, 30.0], "elements": "O O Si O O O O Si O O O Si O O O Si O Si Si O O O O O O O Si O Si Si O O O Si O O Si O Si O Si O O O O Si O O Si O Si O O O O Si O O Si O O Si Si O O Si Si O Si Si O O O O Hf O O O O O O O O O Hf Hf O Hf Hf O O Hf O Hf O O O Hf O Hf Hf O O O O O O Hf Hf O O O Hf Hf O O Hf O Hf O O Hf O O O Hf O O O O Hf Hf O Hf O O O Hf O O O O Hf Hf La La O O La O O O O O P O O La P O O O O La O La", "tags": "1000100110000110010010110010011010101111100110011111001110000100111100112212111222122212111221121121212122212211121212112222122111122211211121211111111111111111111111", "positions_angstrom": [[6.433, 8.962, 10.034], [10.329, 9.98, 5.581], [3.38, 1.358, 6.284], [6.757, 5.049, 8.478], [0.728, 9.284, 10.04], [6.169, 8.656, 5.78], [4.841, 9.188, 7.963], [3.596, 0.45, 11.559], [4.687, 6.213, 15.925], [3.032, 5.545, 5.355], [8.821, 7.913, 5.657], [7.364, 7.682, 6.324], [7.902, 3.769, 6.509], [8.522, 7.3, 10.396], [3.674, 1.837, 10.61], [0.332, 0.782, 6.399], [10.494, 8.426, 7.689], [4.444, 2.013, 9.163], [10.331, 9.633, 8.778], [9.469, 2.91, 8.505], [8.546, 9.693, 14.85], [4.723, 3.605, 9.105], [7.739, 5.472, 12.248], [5.667, 0.929, 9.189], [10.488, 4.592, 6.801], [1.016, 7.548, 5.39], [10.299, 3.444, 9.777], [3.54, 8.05, 6.018], [9.413, 3.357, 6.944], [5.104, 7.13, 14.633], [2.907, 5.428, 11.904], [0.295, 0.471, 8.002], [9.29, 4.296, 10.696], [10.304, 8.426, 6.059], [3.751, 1.387, 14.962], [1.853, 0.997, 5.963], [2.335, 8.181, 14.651], [5.15, 6.26, 13.267], [2.456, 2.414, 15.373], [6.18, 2.959, 17.391], [7.98, 3.999, 11.577], [9.912, 2.078, 6.077], [6.963, 6.157, 6.02], [6.729, 3.615, 10.648], [0.881, 4.642, 9.292], [3.625, 4.202, 6.122], [1.872, 6.428, 7.521], [1.356, 8.628, 13.452], [7.814, 8.401, 9.401], [4.0, 9.89, 10.414], [5.848, 4.583, 9.728], [3.942, 8.266, 14.492], [3.558, 1.579, 7.891], [3.666, 2.724, 5.432], [3.731, 7.757, 11.603], [5.255, 9.842, 9.384], [2.216, 0.506, 12.326], [4.324, 0.111, 5.817], [2.386, 6.914, 6.037], [5.187, 4.408, 6.489], [7.48, 7.823, 7.923], [8.65, 6.792, 11.958], [4.714, 9.126, 6.361], [2.556, 3.998, 7.345], [6.493, 7.963, 14.949], [8.049, 8.207, 14.455], [4.292, 6.296, 11.867], [0.578, 2.386, 10.635], [6.7, 4.818, 6.866], [1.29, 4.928, 7.757], [8.067, 8.018, 12.843], [8.765, 9.691, 9.204], [6.478, 5.983, 24.342], [1.228, 8.737, 22.581], [1.35, 0.442, 20.092], [1.22, 6.009, 22.39], [2.995, 3.782, 15.972], [4.491, 7.394, 19.888], [1.014, 9.395, 18.706], [4.732, 8.738, 22.569], [4.731, 0.763, 22.384], [6.479, 0.732, 24.337], [2.534, 7.325, 17.932], [2.976, 5.984, 24.336], [9.981, 9.856, 22.879], [8.227, 2.019, 23.974], [2.924, 4.949, 20.756], [8.227, 7.268, 23.971], [9.327, 8.763, 19.266], [2.933, 9.807, 20.812], [1.56, 2.552, 14.018], [4.728, 2.021, 23.968], [4.727, 3.487, 22.579], [4.771, 5.507, 20.088], [7.054, 4.707, 15.481], [9.978, 8.421, 24.406], [7.799, 7.753, 20.176], [8.311, 5.738, 20.168], [6.476, 8.424, 24.393], [6.089, 8.396, 19.039], [4.728, 7.273, 23.963], [7.838, 9.132, 17.964], [6.476, 3.174, 24.403], [2.728, 2.1, 20.603], [1.224, 3.484, 22.578], [9.975, 5.979, 24.342], [8.234, 8.733, 22.581], [10.437, 5.909, 14.658], [9.973, 4.603, 22.871], [9.975, 3.172, 24.399], [10.022, 4.604, 20.739], [6.546, 4.93, 20.798], [5.92, 5.042, 17.049], [2.975, 4.605, 22.871], [10.076, 6.955, 19.444], [2.982, 8.423, 24.392], [2.471, 5.474, 16.988], [9.982, 0.731, 24.35], [2.879, 9.302, 17.583], [1.534, 4.489, 18.536], [2.976, 3.173, 24.398], [2.981, 9.856, 22.867], [8.234, 0.758, 22.393], [4.729, 6.008, 22.386], [4.214, 4.931, 18.228], [1.226, 2.02, 23.97], [2.983, 0.732, 24.335], [7.864, 1.406, 18.379], [5.934, 2.341, 19.763], [5.864, 9.95, 20.276], [7.907, 3.211, 14.549], [6.478, 4.605, 22.873], [8.225, 3.48, 22.579], [1.225, 7.27, 23.97], [10.108, 9.886, 20.729], [0.484, 5.154, 16.437], [8.226, 6.008, 22.389], [1.334, 3.603, 20.243], [10.171, 6.478, 12.497], [3.185, 0.489, 18.65], [1.224, 0.762, 22.389], [0.393, 2.06, 19.332], [6.485, 9.856, 22.868], [4.44, 0.906, 20.24], [2.207, 3.276, 11.934], [1.795, 7.303, 20.258], [6.625, 6.232, 18.487], [5.213, 5.77, 10.601], [0.577, 0.305, 14.161], [6.171, 1.734, 14.506], [1.924, 6.66, 15.076], [9.036, 7.133, 15.164], [8.097, 2.807, 12.623], [8.747, 1.877, 15.734], [7.007, 2.626, 18.675], [4.404, 3.035, 13.175], [4.936, 9.171, 17.548], [1.548, 7.611, 11.222], [4.802, 1.747, 13.818], [1.388, 1.567, 16.266], [9.63, 4.184, 14.416], [7.972, 3.845, 18.878], [1.996, 9.347, 15.769], [7.076, 10.705, 16.403], [4.785, 0.586, 12.748], [10.209, 3.051, 17.253]]}, "run_times": ["melt and quench of 2 cells with the learned potential PET-MAD, 64 runs (166 atoms): 2,518 to 6,995 s each on 4 vCPUs (AMD EPYC, Intel Xeon).", "r²SCAN relaxation, 128 runs (166 atoms): 120 to 967 s each on 16 vCPUs (AMD EPYC, Intel Xeon).", "HSE06 single point, 4 runs (166 atoms): 465 to 1,938 s each on 16 vCPUs (AMD EPYC, Intel Xeon)."]}